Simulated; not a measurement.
{"formula": "Zr4Co7Ga6", "space_group": "Im-3m", "property": "Bader charges", "method": {"name": "r²SCAN, with Bader's analysis of the density", "program": "our DFT code", "known_error": "In our tests on over 100 crystals, our DFT code's and VASP's mean charges of an element differed by 0.01 e in the median, and by about 0.3 e at most, in perchlorates, where our DFT code's match a calculation with all the electrons."}, "notes": ["Sites are numbered by element in the order of the structure's list, and are given only where an element's atoms differ by 0.05 e or more.", "A Bader charge is not an oxidation state: in a salt it's usually smaller, and in an alloy it also counts how the atoms share the space.", "Our own script averages the atoms' charges, and gives any maximum of the density on a bond between two like atoms of a non-metal or metalloid to those atoms.", "Electrons between the atoms, as in an electride, count as an atom's unless the density has a maximum there.", "The remaining notes are on the crystal's structure and ground state.", "r²SCAN puts the magnetic metals Cr, Fe and Co too low in energy beside many of their compounds, so one that has been made can seem unstable, most of all where that element is among its competing phases.", "A non-collinear magnetic order, of which none was calculated, may be lower.", "r²SCAN can give a metal moments that are too large, or that the real one lacks, and can choose the wrong order."], "caution": "The crystal's structure or ground state is in some doubt; see the notes after the results.", "structure": {"cell": {"a": 7.926}, "sites": [["Zr", "8c", 0.25, 0.25, 0.25], ["Co", "2a", 0, 0, 0], ["Co", "12d", 0.25, 0, 0.5], ["Ga", "12e", 0.3128, 0, 0]], "relaxed_in": "r²SCAN", "starting_structure": "a calculated one from the Alexandria database"}, "values": {"mean_charges_e": {"Zr": 1.57, "Co": -0.54, "Ga": -0.42}, "charges_of_unlike_sites_e": {"Co1": -0.45, "Co2": -0.56}, "mean_basin_volumes_Å3": {"Zr": 13.7, "Co": 14.3, "Ga": 15.7}}, "ground_state": {"method": "r²SCAN", "program": "our DFT code", "energy_above_hull_meV_per_atom": 59, "magnetic_order": "antiferromagnetic"}, "notes_on_the_results": {"notes": ["The remaining notes are on the crystal's structure and ground state.", "In its magnetic order, a distortion strains the crystal by up to 0.4% and shifts atoms by up to 0.02 Å, which is averaged out in the structure that is given."]}, "run_times": {"this_property": ["Our DFT code, r²SCAN single point with Bader charges (34 atoms, 200 k-points, spin-polarised): 4.5 min on 16 vCPUs (Intel Xeon)."]}}